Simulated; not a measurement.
{"material": "amorphous Si₆₈H₂₃N₉ at 2.137 g/cm³", "family": "covalent amorphous films", "design": {"base": "Si", "second": "H", "second_percent": 23, "third": "N", "third_percent": 9, "fourth": null, "fourth_percent": 0, "packing": 93}, "nominal_atomic_percent": {"H": 23.0, "N": 9.0, "Si": 68.0}, "method": "Learned potentials (NEPs) cooled 6 melts of about 119 atoms (starting temperature 2600 to 3300 K) at 6.4 to 25 K/ps, at the design's density. Of several coolings of each, the amorphous one of lowest energy was annealed by the learned potential PET-MAD. The amorphous ones were 6 from NEP89. r²SCAN+rVV10 then relaxed each glass's atoms at 0 K. Springs hindered gas molecules from forming while it was hot, and where there is Si they also hinder any O from bonding to C or H. The density is an input. So fast a quench leaves far more dangling bonds than a real film has, and the composition may really crystallise or unmix. VASP then calculated the cells in r²SCAN+rVV10 at one k-point, without spin. A cell counts as relaxed if no force is over 0.15 eV/Å. A learned potential proposes how the ions follow a strain or a field, and directions in which it slides are pinned. That can leave one cell's modulus a fifth too high. The moduli are Voigt's averages, an upper bound. Neighbours are counted within 0.4 Å of the sum of their covalent radii but not across four-membered rings, and their means are over the atoms other than hydrogen. The mean bond length averages each kind of bond's median, and leaves out bonds to hydrogen. The formation energy is from the elements' crystals and molecules, whose runs had their own cutoff and k-meshes, with no correction. The electrons' responses are plain r²SCAN's. The spectrum is of independent electrons on a finer mesh, with the empty bands raised by HSE06's shift. The index is at 633 nm, from ε∞ in a finite field, with that spectrum's dispersion. A defect's absorption can pull a cell's index below √ε∞.", "check_against_measurements": {"summary": "Against measurements on deposited films, at their measured densities, this method's mean error, and its root-mean-square error in a change, were: Young's modulus 15% high and 31% (9 cases, and 4 with no value); index 31% high and 76% (10 cases, and 7 with no value); dielectric constant κ 4% low and 23% (13 cases, and 1 with no value). Over amorphous materials of all sorts, they were 1% high and 2% for 50 bond lengths, and 1% high and 13% for 53 coordination numbers. The index did no better than predicting no change. No formation energy or thermal conductivity was compared.", "properties": {"Young's modulus": {"bar": "missed, with an error in a change of 31%, against a bar of 22% and 143% for predicting no change", "least_change_taken_as_resolved": "37%"}, "dielectric constant κ": {"bar": "missed, with an error in a change of 23%, against a bar of 15% and 40% for predicting no change", "least_change_taken_as_resolved": "27%"}, "mean bond length": {"bar": "missed, with an error in a change of 2.7% among films, against a bar of 2% and 22% for predicting no change", "least_change_taken_as_resolved": "4%"}, "mean coordination number": {"bar": "missed, with an error in a change of 13% (15% among films), against a bar of 10% and 69% for predicting no change", "least_change_taken_as_resolved": "17%"}}, "failed": {"refractive index": "an error in a change of 76%, against a bar of 3.5% and 18% for predicting no change"}}, "density_g_per_cm3": {"mean": 2.137, "standard_error": 0.0, "cells": 6}, "youngs_modulus_gpa": {"mean": 90.808, "standard_error": 1.538, "cells": 6}, "refractive_index": {"mean": 3.601, "standard_error": 0.082, "cells": 3}, "static_dielectric_constant": {"mean": 12.803, "standard_error": 0.547, "cells": 3}, "mean_coordination": {"mean": 3.872, "standard_error": 0.009, "cells": 6}, "mean_bond_length_angstrom": {"mean": 2.249, "standard_error": 0.004, "cells": 6}, "formation_energy_ev_per_atom": {"mean": 0.045, "standard_error": 0.005, "cells": 6}, "pressure_gpa": {"mean": 0.168, "standard_error": 0.229, "cells": 6}, "reuss_lower_bound_on_youngs_modulus_gpa": 88.776, "neighbours": {"H": {"N": {"number": 0.098, "median_distance_angstrom": 1.019}, "Si": {"number": 0.927, "median_distance_angstrom": 1.491}}, "N": {"H": {"number": 0.25, "median_distance_angstrom": 1.019}, "Si": {"number": 2.781, "median_distance_angstrom": 1.752}}, "Si": {"H": {"number": 0.314, "median_distance_angstrom": 1.491}, "N": {"number": 0.368, "median_distance_angstrom": 1.752}, "Si": {"number": 3.302, "median_distance_angstrom": 2.36}}}, "notes_on_the_results": {"remarks": ["Cell 2 gave no response to a field. Its ε∞ was very uneven or far too large, as a level in the gap can make it, and is left out.", "HSE06's highest filled and lowest empty levels at Γ, which may be a defect's, lie 1.33, 0.47, 0.75, 0.87 eV apart in the cells. It puts the six levels on each side of the gap 0.40 eV further apart, on average, than r²SCAN does.", "The cells' own indices are 3.763, 3.530, 3.509.", "These cells' mean spectrum absorbs at the index's wavelength (α is about 100,000 cm⁻¹), so that figure is the real part."]}, "run_times": ["melt and quenches on learned NEPs in LAMMPS, and an anneal on PET-MAD-S 1.6, 6 runs (118 to 119 atoms): 5,332 to 7,005 s each on 4 vCPUs (AMD EPYC).", "r²SCAN+rVV10 relaxation in VASP, 6 runs (118 to 119 atoms): 425 to 1,588 s each on 16 vCPUs (AMD EPYC).", "r²SCAN response to a field in VASP, 4 runs (118 to 119 atoms): 1,915 to 3,576 s each on 16 vCPUs (AMD EPYC).", "r²SCAN+rVV10 force constants in VASP, 4 runs (118 to 119 atoms): 1,001 to 1,792 s each on 16 vCPUs (AMD EPYC, Intel Xeon).", "r²SCAN+rVV10 elastic constants in VASP, 6 runs (118 to 119 atoms): 922 to 2,172 s each on 16 vCPUs (AMD EPYC, Intel Xeon).", "HSE06 levels in VASP, 4 runs (118 to 119 atoms): 107 to 342 s each on 16 vCPUs (AMD EPYC).", "r²SCAN optical spectrum in VASP, 4 runs (118 to 119 atoms): 1,081 to 1,395 s each on 16 vCPUs (AMD EPYC)."]}